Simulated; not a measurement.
{"formula": "TiFe6Al", "space_group": "P4/mmm", "property": "orbital make-up of the electronic states", "method": {"name": "r²SCAN, with Löwdin's projections of the states", "program": "our DFT code", "known_error": "In our tests on 61 crystals, our DFT code and VASP agreed within 0.05 eV on a centre and 1 point on a share nine times in ten, but another choice of orbitals often changes a share by 10 to 60% of itself, and typically moves a centre by 0.1 eV, or by 0.3 for an early metal's d and 0.7 for a metal's p."}, "notes": ["Our DFT code projects the states on free atoms' orbitals, made orthogonal by Löwdin's method, and our own script averages over energy, so counts and shares are approximate.", "A shell's centre is the mean energy of the middle 80% of its filled states, over all its element's atoms, and its marks are the means around their 10% and 90% points. Its count includes its share of the bonds, so a formally empty shell has one too.", "Energies are from the Fermi level, and states are counted down to −12 eV, or −17 for Ti 3d and Al 3p. A shell may have gaps between its marks, so its centre is a mean and needn't be a level. Weight in a distant band can pull a mark far out, and the centre too.", "Densities of states are of both spins, and are converged to about 5%, except beside narrow peaks and in dips. Those at the Fermi level are averaged over about 0.1 eV, so beside a steep edge they take in its tail.", "The rest of the states lies in shells that aren't named, such as most elements' outer s, or in no orbital, as between the atoms. Most metals' empty p shells aren't projected on, so their neighbours' counts and shares take in part of that weight.", "The remaining notes are on the crystal's structure and ground state.", "r²SCAN puts the magnetic metals Cr, Fe and Co too low in energy beside many of their compounds, so one that has been made can seem unstable, most of all where that element is among its competing phases.", "r²SCAN can give a metal moments that are too large, or that the real one lacks, and can choose the wrong order."], "structure": {"cell": {"a": 3.543, "c": 7.876}, "sites": [["Ti", "1a", 0, 0, 0], ["Fe", "1c", 0.5, 0.5, 0], ["Fe", "1d", 0.5, 0.5, 0.5], ["Fe", "4i", 0, 0.5, 0.2586], ["Al", "1b", 0, 0, 0.5]], "relaxed_in": "r²SCAN", "starting_structure": "a guess, made by putting other elements into another crystal's structure, and relaxing or resizing it with learned potentials"}, "values": {"filled_shells": {"Ti 3d": {"electrons_per_atom": 3.0, "centre_eV": -2.34, "lower_mark_eV": -4.3, "upper_mark_eV": -0.7}, "Fe 3d": {"electrons_per_atom": 6.8, "centre_eV": -2.67, "lower_mark_eV": -4.5, "upper_mark_eV": -0.9}, "Al 3p": {"electrons_per_atom": 2.6, "centre_eV": -4.05, "lower_mark_eV": -6.9, "upper_mark_eV": -1.2}}, "states_at_the_fermi_level_per_eV_per_atom": 0.43, "mean_states_per_eV_per_atom_in_ranges_from_the_fermi_level": {"−1.5 to 0 eV": 0.89, "−0.3 to 0 eV": 0.42, "0 to 0.3 eV": 0.57, "0 to 1.5 eV": 0.87}, "shares_at_the_fermi_level_percent": {"Fe 3d": 71, "Ti 3d": 11, "Al 3p": 7, "the rest": 12}, "states_at_the_fermi_level_per_eV_per_atom_of_its_element": {"Ti 3d": 0.37, "Fe 3d": 0.4, "Al 3p": 0.23}}, "ground_state": {"method": "r²SCAN", "program": "our DFT code", "energy_above_hull_meV_per_atom": 69, "magnetic_order": "ferrimagnetic"}, "notes_on_the_results": {"notes": ["Within 1.5 eV of the Fermi level the density of states, per eV and atom and averaged over about 0.1 eV, is highest (1.45) at −1.25 eV. Within 1.5 eV of the Fermi level it is lowest (0.41) at −0.15 eV."]}, "run_times": {"this_property": ["Our DFT code, r²SCAN single point with density of states (8 atoms, 500 k-points, 3,249-point k-mesh for the density of states, spin-polarised): 30 s on 16 vCPUs (AMD EPYC)."]}}